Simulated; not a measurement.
{"series": "A molecule breaks one of a surface atom's bonds (the etchant: HF; the proton's relay: NH₃; the surface: amorphous Si₃N₄ with 4.3 NH₂ and 4.3 NH per nm²; the site: 2; the bond: to *N (a back bond); the atom's bonds to the solid: 3)", "what_changes": "the atom's end groups", "about": "These values are gathered from the members' own records, and the series may have further members that aren't given here. A pair of members is compared in the methods that have both. The methods disagree on it if two put it in opposite orders, each by more than any stated margin, and it's otherwise too close to tell if one is within that margin. Signs are counted likewise. A percentage is null where the mean size is within the margin. Agreement between methods doesn't show that they're right.", "quantities": [{"quantity": "the adsorption energy, in eV", "methods_and_checks": ["Plane-wave PAW DFT on slabs in VASP 6.6.1, with no zero-point terms. A learned potential proposed the structures, r²SCAN+rVV10 converged them, and any other method is a single point on those. Where 17 saddles from the same search were set against experiments, mostly for small molecules on silicon and metals, r²SCAN+rVV10's energy from the gas was off by 0.38 eV on average (70% of their mean size), and too low in 16. Against seven measured activation energies of eliminations from silanes, halodisilanes and germanes in the gas, r²SCAN+rVV10 with zero-point terms was off by 0.18 eV on average (8%), and missed our mark on the changes between like reactions (0.28 eV off, or about 100% of their mean size). On those molecules ωB97M-V (7%) and CCSD(T) (5%) met our marks. The highest step of one atom's removal didn't predict the measured activation energies of eight whole etches of Si and SiO₂, and missed our mark. Three of those, all by halogens or their atoms, had a stage for which no path to a stable product was found, and the other five were off by 0.8 eV on average (about 80%). These checks, and any counts of repeated searches, are from calculations in our DFT code, another code. The quickest 26 of 28 steps that were searched afresh in both codes had the same sort of outcome, though in one a search found only a part of the path. Their r²SCAN+rVV10 barriers and other energies differed by a mean 0.018 eV (under 2%), and by at most 0.05 eV but for two reaction energies (0.13 and 0.28 eV), whose searches probably found different products. The other 2 weren't compared. RPBE has no dispersion term, so can put a state that dispersion binds, as it does a large adsorbed molecule, far too high. The methods' agreement is therefore also counted without it."], "members": [{"member": "(NH₂)", "note": "Its own record lists a doubt. In its adsorbed complex a proton is shared or has passed to a base.", "r²SCAN+rVV10": -1.64, "HSE06-D3(BJ)": -1.6, "rev-vdW-DF2": -1.61, "RPBE": -0.92}, {"member": "F", "note": "Its own record lists a doubt.", "r²SCAN+rVV10": -1.54, "HSE06-D3(BJ)": -1.42, "rev-vdW-DF2": -1.47, "RPBE": -0.78}], "agreement": {"margin": 0.03, "all methods but RPBE": {"on_each_member's_sign": {"agree": 2, "disagree": 0}, "on_each_pair's_order": {"agree": 1, "disagree": 0}}, "all methods": {"on_each_member's_sign": {"agree": 2, "disagree": 0}, "on_each_pair's_order": {"agree": 1, "disagree": 0}}, "HSE06-D3(BJ) against r²SCAN+rVV10": {"on_each_member's_sign": {"agree": 2, "disagree": 0}, "on_each_pair's_order": {"agree": 1, "disagree": 0}, "mean_difference": 0.08, "mean_absolute_difference_as_percent_of_the_mean_size": 5.0, "mean_absolute_difference_in_changes_between_members_as_percent_of_their_mean_size": 80.0}, "rev-vdW-DF2 against r²SCAN+rVV10": {"on_each_member's_sign": {"agree": 2, "disagree": 0}, "on_each_pair's_order": {"agree": 1, "disagree": 0}, "mean_difference": 0.05, "mean_absolute_difference_as_percent_of_the_mean_size": 3.1, "mean_absolute_difference_in_changes_between_members_as_percent_of_their_mean_size": 40.0}, "RPBE against r²SCAN+rVV10": {"on_each_member's_sign": {"agree": 2, "disagree": 0}, "on_each_pair's_order": {"agree": 1, "disagree": 0}, "mean_difference": 0.74, "mean_absolute_difference_as_percent_of_the_mean_size": 46.5, "mean_absolute_difference_in_changes_between_members_as_percent_of_their_mean_size": 40.0}}}, {"quantity": "the reaction energy, in eV", "methods_and_checks": ["Plane-wave PAW DFT on slabs in VASP 6.6.1, with no zero-point terms. A learned potential proposed the structures, r²SCAN+rVV10 converged them, and any other method is a single point on those. Where 17 saddles from the same search were set against experiments, mostly for small molecules on silicon and metals, r²SCAN+rVV10's energy from the gas was off by 0.38 eV on average (70% of their mean size), and too low in 16. Against seven measured activation energies of eliminations from silanes, halodisilanes and germanes in the gas, r²SCAN+rVV10 with zero-point terms was off by 0.18 eV on average (8%), and missed our mark on the changes between like reactions (0.28 eV off, or about 100% of their mean size). On those molecules ωB97M-V (7%) and CCSD(T) (5%) met our marks. The highest step of one atom's removal didn't predict the measured activation energies of eight whole etches of Si and SiO₂, and missed our mark. Three of those, all by halogens or their atoms, had a stage for which no path to a stable product was found, and the other five were off by 0.8 eV on average (about 80%). These checks, and any counts of repeated searches, are from calculations in our DFT code, another code. The quickest 26 of 28 steps that were searched afresh in both codes had the same sort of outcome, though in one a search found only a part of the path. Their r²SCAN+rVV10 barriers and other energies differed by a mean 0.018 eV (under 2%), and by at most 0.05 eV but for two reaction energies (0.13 and 0.28 eV), whose searches probably found different products. The other 2 weren't compared. RPBE has no dispersion term, so can put a state that dispersion binds, as it does a large adsorbed molecule, far too high. The methods' agreement is therefore also counted without it."], "members": [{"member": "(NH₂)", "note": "Its own record lists a doubt. In its adsorbed complex a proton is shared or has passed to a base. It's to the lowest product found. The path's own is -2.27 eV in r²SCAN+rVV10.", "r²SCAN+rVV10": -2.32, "HSE06-D3(BJ)": -2.17, "rev-vdW-DF2": -1.97, "RPBE": -1.77}, {"member": "F", "note": "Its own record lists a doubt. It's to the lowest product found, which is at another bond or site than the path. The path's own is -1.39 eV in r²SCAN+rVV10.", "r²SCAN+rVV10": -2.25, "HSE06-D3(BJ)": -2.11, "rev-vdW-DF2": -1.9, "RPBE": -1.71}], "agreement": {"margin": 0.03, "all methods but RPBE": {"on_each_member's_sign": {"agree": 2, "disagree": 0}, "on_each_pair's_order": {"agree": 1, "disagree": 0}}, "all methods": {"on_each_member's_sign": {"agree": 2, "disagree": 0}, "on_each_pair's_order": {"agree": 1, "disagree": 0}}, "HSE06-D3(BJ) against r²SCAN+rVV10": {"on_each_member's_sign": {"agree": 2, "disagree": 0}, "on_each_pair's_order": {"agree": 1, "disagree": 0}, "mean_difference": 0.145, "mean_absolute_difference_as_percent_of_the_mean_size": 6.3, "mean_absolute_difference_in_changes_between_members_as_percent_of_their_mean_size": 14.3}, "rev-vdW-DF2 against r²SCAN+rVV10": {"on_each_member's_sign": {"agree": 2, "disagree": 0}, "on_each_pair's_order": {"agree": 1, "disagree": 0}, "mean_difference": 0.35, "mean_absolute_difference_as_percent_of_the_mean_size": 15.3, "mean_absolute_difference_in_changes_between_members_as_percent_of_their_mean_size": 0.0}, "RPBE against r²SCAN+rVV10": {"on_each_member's_sign": {"agree": 2, "disagree": 0}, "on_each_pair's_order": {"agree": 1, "disagree": 0}, "mean_difference": 0.545, "mean_absolute_difference_as_percent_of_the_mean_size": 23.9, "mean_absolute_difference_in_changes_between_members_as_percent_of_their_mean_size": 14.3}}}]}